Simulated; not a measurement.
{"formula": "Al", "space_group": "I4/mmm", "property": "orbital make-up of the electronic states", "method": {"name": "r²SCAN, with Löwdin's projections of the states", "program": "our DFT code", "known_error": "In our tests on 61 crystals, our DFT code and VASP agreed within 0.05 eV on a centre and 1 point on a share nine times in ten, but another choice of orbitals often changes a share by 10 to 60% of itself, and typically moves a centre by 0.1 eV, or by 0.3 for an early metal's d and 0.7 for a metal's p."}, "notes": ["Our DFT code projects the states on free atoms' orbitals, made orthogonal by Löwdin's method, and our own script averages over energy, so counts and shares are approximate.", "A shell's centre is the mean energy of the middle 80% of its filled states, over all its element's atoms, and its marks are the means around their 10% and 90% points. Its count includes its share of the bonds, so a formally empty shell has one too.", "Energies are from the Fermi level, and states are counted down to −17 eV. A shell may have gaps between its marks, so its centre is a mean and needn't be a level. Weight in a distant band can pull a mark far out, and the centre too.", "Densities of states are of both spins, and are converged to about 5%, except beside narrow peaks and in dips. Those at the Fermi level are averaged over about 0.1 eV, so beside a steep edge they take in its tail.", "The rest of the states lies in shells that aren't named, such as most elements' outer s, or in no orbital, as between the atoms."], "caution": "The crystal's structure or ground state is in some doubt; see the notes after the results.", "values": {"filled_shells": {"Al 3p": {"electrons_per_atom": 2.0, "centre_eV": -4.45, "lower_mark_eV": -9.0, "upper_mark_eV": -0.8}}, "states_at_the_fermi_level_per_eV_per_atom": 0.4, "mean_states_per_eV_per_atom_in_ranges_from_the_fermi_level": {"−1.5 to 0 eV": 0.37, "−0.3 to 0 eV": 0.39, "0 to 0.3 eV": 0.41, "0 to 1.5 eV": 0.41}, "shares_at_the_fermi_level_percent": {"Al 3p": 65, "the rest": 35}, "states_at_the_fermi_level_per_eV_per_atom_of_its_element": {"Al 3p": 0.26}}, "structure": {"cell": {"a": 3.417, "c": 2.801}, "sites": [["Al", "2a", 0, 0, 0]], "relaxed_in": "r²SCAN", "starting_structure": "a calculated one from the Alexandria database"}, "ground_state": {"method": "r²SCAN", "program": "our DFT code", "energy_above_hull_meV_per_atom": 94, "magnetic_order": "none"}, "notes_on_the_results": {"notes": ["Within 1.5 eV of the Fermi level the density of states, per eV and atom and averaged over about 0.1 eV, is highest (0.41) at +0.25 eV. Within 1.5 eV of the Fermi level it is lowest (0.35) at −0.65 eV.", "The remaining notes are on the crystal's structure and ground state.", "Another structure of this formula, a measured one (COD 9012002) in space group Fm-3m, lies 93 meV per atom below the crystal."]}, "run_times": {"this_property": ["Our DFT code, r²SCAN single point with density of states (1 atom, 16×16×16 k-mesh, 30×30×30 k-mesh for the density of states): 6 s on 4 vCPUs (Intel Xeon)."]}}